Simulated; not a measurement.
{"formula": "NH4AlF4", "space_group": "P4_2/mbc", "property": "lattice thermal conductivity", "of": {"temperature_K": 600}, "method": {"name": "the phonons' Boltzmann equation with three-phonon, four-phonon and isotope scattering, and wave-like tunnelling between branches, on forces from r²SCAN+rVV10", "program": "The DFT code, phono3py 4.13 and FourPhonon 1.3, with our own scripts for the force constants", "known_error": "In our tests near 300 K, some in PBEsol, crystals that were too anharmonic for this method or had imaginary modes came out at 0.3 to 4 times the measured value."}, "notes": ["An element's sites are numbered in the order in which the structure lists them.", "Wavevectors q are in the reciprocal axes of the conventional cell.", "The remaining notes are on the crystal's structure and ground state.", "The gap in r²SCAN+rVV10 is typically 20 to 30% too narrow, by our tests."], "caution": "Some of these results are doubtful; see the notes after them.", "structure": {"cell": {"a": 5.016, "c": 12.609}, "sites": [["N", "4b", 0, 0, 0.25], ["H", "16i", 0.0013, 0.1684, 0.2033], ["Al", "4c", 0, 0.5, 0], ["F", "8f", 0, 0.5, 0.1407], ["F", "8h", 0.1958, 0.1962, 0]], "relaxed_in": "r²SCAN+rVV10", "starting_structure": "a measured one from the Crystallography Open Database"}, "values": {"conductivity_W_per_m_K": null}, "ground_state": {"method": "r²SCAN+rVV10", "program": "dft", "energy_above_hull_meV_per_atom": 0, "magnetic_order": "none"}, "notes_on_the_results": {"notes": ["The conductivity isn't settled, since the calculation gives its phonons a mean width of 23.4% of their frequencies, counting none as over 100%, which is too wide for the method, whose limit is 8%. That width may be the method's error, since the crystal has stiff bonds, with phonons up to 3356 cm⁻¹, and where such bonds swing, as in a molecular ion, this method can overstate four-phonon scattering. Without four-phonon scattering, whose calculated rates are unsure once they are so high, the mean width would be 6.3%. The fitted force constants give no imaginary phonon.", "Much of the heat would pass by tunnelling between modes, which this method overestimates in a crystal of weakly bound layers, chains or molecules. The solution itself came to 3.09 W/(m K), as a mean over directions. That and the figures below may be far off, and count as no values. In our tests, crystals that were too anharmonic mostly came out at 0.4 to 0.9 times their measured conductivities, but CuI at 4 times. The force constants were fitted to the forces in 36 randomly displaced supercells, with Born charges found by perturbation theory with r²SCAN.", "By direction, the solution came to 3.50 W/(m K) in the plane of a and b, and 2.29 along c. The lowest isn't settled, since much of it is tunnelling between modes, which this method overestimates across weakly bound layers or chains.", "The heat capacity is 3.72 MJ/(m³ K). In displacements as large as classical thermal motion's, the cubic forces are 22% of the harmonic ones. The strongest bonds set that figure, which says little of a loosely held atom. Over all the modes, most of which carry little heat, the phonons' widths are on average 23.4% of their frequencies, and would be 6.3% without four-phonon scattering. Four-phonon collisions make 28% of the scattering of those that carry the heat.", "Half of the heat is carried by phonons below 120 cm⁻¹, and nine tenths below 577, in a spectrum that reaches 3356 and whose widest gap runs from 1807 to 3245. Half is carried by free paths of over 1.3 nm, in modes that hold 4.2% of the heat capacity. Half is carried by phonons that are faster than 3.2 km/s, and half by those that live longer than 0.45 ps. These medians follow whichever modes still carry the heat, so more scattering can raise them.", "By frequency, in steps of 100 cm⁻¹ from zero, the shares of the heat are 41, 21, 7, 15, 2, 6 and 5%, with 3% above 700. By branch, counted from the lowest at each wavevector, the first 6 carry 3, 5, 4, 9, 6 and 8%, and the other 114 together 66%.", "These are the 8 modes with the largest shares of the heat on this mesh of 147 wavevectors, each with its number of equivalent wavevectors, its frequency, speed and lifetime, and their joint share: branch 4 at q = (1/7, 0, 0), ×4, 51 cm⁻¹, 5.1 km/s, 4.4 ps, 6.3%; branch 6 at q = (1/7, 0, 0), ×4, 65 cm⁻¹, 6.4 km/s, 2.2 ps, 5.0%; branch 9 at q = (1/7, 0, 1/3), ×8, 79 cm⁻¹, 5.1 km/s, 1.1 ps, 2.6%; branch 2 at q = (1/7, 0, 1/3), ×8, 50 cm⁻¹, 3.6 km/s, 1.8 ps, 2.1%; branch 9 at q = (1/7, 1/7, 0), ×4, 100 cm⁻¹, 6.4 km/s, 0.83 ps, 1.6%; branch 9 at q = (1/7, 1/7, 1/3), ×8, 107 cm⁻¹, 5.8 km/s, 0.49 ps, 1.4%; branch 5 at q = (2/7, 1/7, 1/3), ×16, 92 cm⁻¹, 3.8 km/s, 0.64 ps, 1.3%; branch 3 at q = (1/7, 1/7, 0), ×4, 52 cm⁻¹, 3.7 km/s, 2.0 ps, 1.3%. The modes nearest Γ also stand for the longer waves that the mesh misses, so their shares, and those of the lowest frequencies, depend on the mesh. The four-phonon rates are sampled at random, so the lifetime and share of a mode that is scattered mostly that way can be far off.", "It would be 28% higher without four-phonon scattering, the same with one isotope of each element, and 1% lower by relaxation times, which treat every collision as resisting the flow. Tunnelling between modes gives 60% of it, or 1.9 W/(m K), which is left out of the shares of the heat above. Our own correction for the longest sound waves, which phono3py's mesh samples poorly, gives 4% of the conductivity. In grains of 100 nm, whose walls scatter every phonon, it is 3.04 W/(m K), or 98% as much. That includes 1.9 W/(m K) of tunnelling, which was calculated again with the walls' scattering added to the modes' widths. Of the heat in those grains, tunnelling aside, half is carried below 125 cm⁻¹ and nine tenths below 578, and the lowest three branches carry 12%. Tunnelling isn't calculated again for the mean values without four-phonon scattering and with one isotope of each element, but is held at 1.9 W/(m K).", "By the fitted force constants, the lowest optical mode at Γ is 37 cm⁻¹, with 95% of its kinetic energy on F (53% on F1 and 42% on F2); and the lowest mode of the waves that double the cell, at M, is 25 cm⁻¹, with 90% of its kinetic energy on F (50% on F1 and 40% on F2). Under 40 cm⁻¹ the fit can be off by tens of cm⁻¹, and can hide a weak instability. A mode can be low because its atoms are heavy, so these shares needn't show which atom is held most loosely.", "At 600 K its phonons are strongly damped. Heat then also shifts their frequencies, which is left out, and can change the value by a third or more. The widths and the four-phonon share may be too high, and the conductivity too low, since the crystal has stiff bonds, with phonons up to 3356 cm⁻¹, and where such bonds swing, as in a molecular ion, this method can overstate four-phonon scattering. Hydrogen's zero-point motion is large, and its effect on the force constants is left out. In our test, r²SCAN gave LiH 1.5 times its measured conductivity, and NaH 3 times a pressed pellet's.", "In its harmonic spectrum, by frozen waves, a mode at Γ or on the zone's boundary is too soft, beside the calculation's noise, to be sure of its frequency or that it's real."]}, "run_times": {"this_property": ["Drawing of randomly displaced supercells: 3 s on 4 vCPUs (AMD EPYC).", "r²SCAN+rVV10 single point, 40 runs: from 6 s (120 atoms, 4 k-points) to 30 s (200 atoms, 2×2×2 k-mesh) on 16 vCPUs (AMD EPYC), summing to 8.8 min.", "r²SCAN DFPT permittivity and Born charges with their ground state (40 atoms, 32 k-points, further k-points of its own for the field's response): 14 s on 16 vCPUs (AMD EPYC).", "phono3py and FourPhonon, phonon Boltzmann transport with three-phonon scattering and randomly sampled four-phonon processes, after a fit of force constants to given forces (40 atoms, 147 three-phonon q-points): 8.6 min on 16 vCPUs (AMD EPYC).", "Together these used 4.7 vCPU-hours."]}}